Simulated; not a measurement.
{"formula": "LaBiSe3", "space_group": "P2_1/m", "property": "electronic permittivity and Born charges", "method": {"name": "HSE06 perturbation theory, with the ions held, on the structure from r²SCAN+rVV10", "program": "dft", "known_error": "In our tests of HSE06 on 19 crystals without moments, the electronic permittivity was typically 2% from the measured one, and at worst 35% too low."}, "notes": ["The indices and the reflectance, at normal incidence, hold well below the gap and above the vibrations, and the polarisability is by Clausius and Mossotti's relation. A single permittivity is a mean over directions, and the single index and the reflectance follow from the mean electronic permittivity. The principal indices are listed lowest first, and the birefringence is their spread.", "Tensors have x along a and y in the plane of a and b, and a Born tensor is that of the atom at its site's listed position, with a row for each direction of the field. An element's sites are numbered in the structure's order.", "The structure's stability wasn't tested in HSE06.", "The remaining notes are on the crystal's structure and ground state.", "Without spin–orbit coupling, the gap in r²SCAN+rVV10 of a compound of Pb, Bi or Po can be far wider than the real one, as it is in PbTe and Bi₂Te₃.", "With spin–orbit coupling a gap in r²SCAN+rVV10 is usually too narrow, so it needn't be nearer the real one than the gap without."], "caution": "Some of these results are doubtful; see the notes after them.", "values": {"electronic_permittivity": 10.6, "refractive_index": 3.26, "principal_refractive_indices": [3.146, 3.227, 3.392], "birefringence": 0.246, "reflectance_below_the_gap": 0.281, "electronic_polarisability_Å3_per_formula_unit": 26.6, "electronic_permittivity_tensor": [[10.1, 0, 0.2], [0, 11.5, 0], [0.2, 0, 10.2]], "born_charges_e": [{"site": "La", "mean": 4.43, "tensor": [[4.13, 0, -0.43], [0, 4.32, 0], [-0.92, 0, 4.84]]}, {"site": "Bi", "mean": 5.45, "tensor": [[5.04, 0, 1.65], [0, 6.5, 0], [1.87, 0, 4.81]]}, {"site": "Se1", "mean": -3.3, "tensor": [[-3.32, 0, -0.68], [0, -4.69, 0], [-0.49, 0, -1.89]]}, {"site": "Se2", "mean": -3.54, "tensor": [[-4.06, 0, -0.08], [0, -4.05, 0], [0.39, 0, -2.51]]}, {"site": "Se3", "mean": -3.04, "tensor": [[-1.79, 0, -0.45], [0, -2.07, 0], [-0.85, 0, -5.25]]}]}, "structure": {"cell": {"a": 8.231, "b": 4.204, "c": 8.463, "beta": 93.28}, "sites": [["La", "2e", 0.1234, 0.25, 0.2831], ["Bi", "2e", 0.6529, 0.25, 0.1642], ["Se", "2e", 0.1173, 0.25, 0.899], ["Se", "2e", 0.611, 0.25, 0.821], ["Se", "2e", 0.8148, 0.25, 0.4718]], "relaxed_in": "r²SCAN+rVV10", "starting_structure": "a calculated one from the Alexandria database"}, "ground_state": {"method": "r²SCAN+rVV10", "program": "dft", "energy_above_hull_meV_per_atom": 43, "magnetic_order": "none"}, "notes_on_the_results": {"notes": ["Those differ slightly, which adds to the error of any difference between the runs, and can by itself fail a check.", "The field's first k-mesh was too coarse, so HSE06's response is from a finer one.", "Where the gap without exact exchange is narrow or closed, as it is here, HSE06's electronic permittivity can be far off. In our test on PbS, as HSE06 relaxed it, it was 24% too low.", "Spin–orbit coupling more than halves the gap in r²SCAN+rVV10, so these values, which leave it out, may be far off.", "The remaining notes are on the crystal's structure and ground state.", "Another structure of this formula, one from Alexandria in space group Pnma, lies 22 meV per atom below the crystal."]}, "run_times": {"this_property": ["HSE06 single point (10 atoms, 36 k-points): 33 s on 16 vCPUs (Intel Xeon).", "HSE06 DFPT permittivity and Born charges with their ground state (10 atoms, 36 k-points): 31 min on 32 vCPUs (Intel Xeon).", "r²SCAN DFPT permittivity and Born charges with their ground state (10 atoms, 36 k-points): 87 s on 16 vCPUs (Intel Xeon).", "r²SCAN DFPT permittivity and Born charges with their ground state (10 atoms, 80 k-points, 396-point k-mesh for the density and further k-points of its own for the field's response): 4.2 min on 16 vCPUs (Intel Xeon).", "HSE06 DFPT permittivity and Born charges with their ground state (10 atoms, 96 k-points, further k-points of its own for the field's response): 9.8 min on 32 vCPUs (Intel Xeon).", "Together these used 23 vCPU-hours."]}}